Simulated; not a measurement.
{"formula": "C9H4Cl6O4", "space_group": "P2_1", "property": "band gap under pressure", "method": {"name": "r²SCAN+rVV10, from cells of slightly less and more volume with the shape and atoms relaxed, at 0 K", "program": "dft", "known_error": "In our tests of r²SCAN on nine mostly stiff crystals without moments, the gap's dE/d ln V was on average 1.0 eV from the measured one and its dE/dP 7 meV per GPa, though a soft crystal's error per GPa can be many times that."}, "notes": ["Its molecules, chains or layers are only weakly bound to one another, so the modulus, and any slope per GPa, is rough.", "The remaining notes are on the crystal's structure and ground state.", "In a crystal of molecules, the gap in r²SCAN+rVV10 was typically 35 to 45% narrower than by G₀W₀ in our tests."], "caution": "Some of these results are doubtful; see the notes after them.", "values": {"gap_slope_with_pressure_meV_per_GPa": -56.2, "gap_slope_with_log_volume_eV": 0.65, "least_direct_gap_slope_with_log_volume_eV": 0.74, "hydrostatic_bulk_modulus_GPa": 11.5}, "structure": {"cell": {"a": 7.356, "b": 7.81, "c": 11.836, "beta": 101.8}, "sites": [["C", "2a", 0.0825, 0, 0.287], ["C", "2a", 0.1672, 0.978, 0.1015], ["C", "2a", 0.1854, 0.1045, 0.2064], ["C", "2a", 0.1943, 0.8004, 0.1648], ["C", "2a", 0.2224, 0.8478, 0.2943], ["C", "2a", 0.3057, 0.0168, 0.0273], ["C", "2a", 0.341, 0.6901, 0.1289], ["C", "2a", 0.382, 0.0981, 0.2785], ["C", "2a", 0.4035, 0.9457, 0.3321], ["H", "2a", 0.0271, 0.9894, 0.05], ["H", "2a", 0.0636, 0.7307, 0.1403], ["H", "2a", 0.3351, 0.1136, 0.8839], ["H", "2a", 0.3759, 0.5664, -0.0049], ["O", "2a", 0.2351, 0.093, 0.9294], ["O", "2a", 0.2768, 0.6329, 0.0237], ["O", "2a", 0.4702, 0.9797, 0.0583], ["O", "2a", 0.4951, 0.659, 0.1862], ["Cl", "2a", 0.0825, 0.1002, 0.4206], ["Cl", "2a", 0.0963, 0.3091, 0.1679], ["Cl", "2a", 0.1488, 0.4454, 0.7765], ["Cl", "2a", 0.1861, 0.6767, 0.3819], ["Cl", "2a", 0.4138, 0.3693, 0.572], ["Cl", "2a", 0.4649, 0.7604, 0.715]], "relaxed_in": "r²SCAN+rVV10", "starting_structure": "a measured one from the Crystallography Open Database"}, "ground_state": {"method": "r²SCAN+rVV10", "program": "dft", "energy_above_hull_meV_per_atom": 182, "band_gap_eV": 3.93, "magnetic_order": "none"}, "notes_on_the_results": {"notes": ["With 2% less and more volume (steps of 0.02 in ln V), and the shape and atoms relaxed, the pressure changes by +0.26 and −0.20 GPa, which is a bulk modulus of 11.5 GPa. Each 1% of volume changes a by 0.32%, b by 0.46% and c by 0.18%, and the angles too.", "The r²SCAN+rVV10 gap changes by −13 meV when squeezed and by +13 meV when stretched, so dE/d ln V is 0.65 eV and dE/dP is −56.2 meV per GPa.", "The least direct gap changes by −14 meV when squeezed and by +15 meV when stretched, so its dE/d ln V is 0.74 eV and its dE/dP is −64.5 meV per GPa.", "A slope of under 1 eV in the volume is within the method's error, so even its sign is unsure."]}, "run_times": {"this_property": ["r²SCAN+rVV10 relaxation in a fixed cell, 9 runs (46 atoms, 60 k-points): from 33 s (2 steps) to 3.0 min (8 steps) on 16 vCPUs (Intel Xeon), summing to 15 min.", "r²SCAN+rVV10 single point with band energies, 3 runs (46 atoms, 18 k-points): from 21 s to 35 s (both of those: bands at 40 k-points) on 16 vCPUs (Intel Xeon), summing to 89 s.", "Together these used 4.4 vCPU-hours."]}}